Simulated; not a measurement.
{"what": "The least recoil energy that knocks Si(CH₃)₂ off a surface, as in sputtering and in the ion step of plasma atomic layer etching", "surface": "amorphous SiO₂ with 4.1 Si–CH₃ per nm²", "kick": "It's given to the group Si(CH₃)₂, led by its Si, along the outward normal. All its atoms get the same velocity, whereas a real collision usually hits one. Of a recoil of the Si alone, only 48% would be the motion of the group as a whole, so its threshold could be quite different.", "series": "Other records change the material, its ending, the modifier, its coverage, the kicked atoms or the angle.", "method": "Born–Oppenheimer molecular dynamics in plane-wave PAW DFT, with r²SCAN in VASP, a cutoff of 400 eV and no dipole correction. It has Γ alone, Gaussian smearing of 0.08 eV, whose free energy it follows, and the PAW files C, H, O and Si.", "search": "The kicked atoms are given one common velocity, and the rest start still, at 0 K. Velocity Verlet moves them on VASP's forces, with no thermostat and a time step that keeps each move under about 0.1 Å. As bonds stretch, the electrons are solved again from spin-polarised starts, and a lower state is taken. A trial near the threshold then goes back to about where that state became the lower. The energy that it still gains is added to the outward motion of the kicked atoms and their ligands. A trial ends once the leading atom has turned back, or has come clear, with whatever it carries, by 2.5 Å more than the covalent radii's sum and at least 4 Å, or by 0.8 Å less once it's over the whole slab and pulled by under 0.2 eV/Å. One that does neither in 1.6 ps or 700 steps, or that nears the slab's next image, counts as not leaving. One that is clear counts as leaving if it has energy to spare. That is its kinetic energy along the normal, less the binding that remains and the numerical drift of the total energy, of which a hot molecule, or one with atoms that weren't kicked, is charged only its rise's share. The binding comes from the slab and the fragment calculated apart, each neutral and as it stands. Kicks are tried until one that takes it off and one that doesn't lie within 6%. That assumes that a stronger kick never does less, which can fail where the atom runs into others or can take them with it. Where that seemed likely, a weaker kick was tried too.", "limits": "This is one site and one direction, and counts only the first flight. What leaves is taken to be neutral, and the electrons stay in their lowest state that was found. Their total spin is free to change, which a real flight may be too quick for, and would then cost more. There are no vibrations, which would spread the threshold, and no spin–orbit coupling, which would lower it for a heavy open-shell atom. It isn't the ion energy at which sputtering begins, since an ion passes on only part of its energy, and that has to be turned outwards.", "check_against_measurements": "Three thresholds in r²SCAN were checked against electron-beam damage. A threshold's largest part is the energy to free an atom, which was checked by 24 elements' cohesive energies, without zero-point or spin–orbit terms. In r²SCAN those are a mean of 0.36 eV (6%) off, and the differences between elements 0.51 eV (25%), of which 94% have the right sign. The three thresholds meet the marks that were set beforehand, and those differences miss theirs, of 20%. Neither check has a surface of this sort, so it's unchecked.", "slab": "C₆H₂₄O₅₄Si₂₉, over 145 Å². The slab was cut from a glass that the learned potential PET-MAD-S 1.6 quenched from the melt, and that r²SCAN+rVV10 relaxed to zero stress. Its lower part is held, and the cut bonds there are capped with H or OH. That potential chose which silanols to condense, and annealed the top, and r²SCAN+rVV10 then chose among several forms. CH₃ took the place of every silanol's OH, and one Si bears two. This is one patch of 1.5 nm² of one glass, whose sites differ from each other and from other patches'. It has strained small rings, and hollows about 5 Å deep. Its CH₃ are crowded, so taking one off can also release strain. Its lattice is r²SCAN+rVV10's, from our DFT code. Its free atoms were relaxed in r²SCAN in VASP, to a largest force of 0.04 eV/Å.", "threshold_in_r²SCAN": {"eV": 15.4, "between_eV": [15.0, 15.83], "found": "as the middle of those two kicks, to within 2.7%", "the_Si_leaves_just_above_it_as": "SiO(CH₃)₂"}, "the_kicked_atoms": {"about": "In r²SCAN, before the kick. Bonds are judged by distance, up to 1.25 times the covalent radii's sum, but none is counted between a compound's cations, and only one for an H on a non-metal. Bader's charges scatter by about 0.1 e between like atoms.", "kicked_mass_Da": 58.2, "depth_of_the_Si_under_the_highest_atom_Å": 2.64, "bonds_to_the_rest_Å": {"Si–O": [1.64, 1.66]}, "bonds_within_the_group_Å": {"Si–C": [1.84, 1.85], "C–H": [1.08, 1.09, 1.09, 1.09, 1.09, 1.09]}, "Bader_charges_e": {"the_kicked_Si": 3.0, "the_whole_group": 1.64, "mean_of_the_atoms_that_hold_it": {"O": -1.62}}, "the_slab's_gap_on_these_k_points_eV": 6.2}, "frozen_removal_energy": {"about": "The energy to take the kicked atoms far away with every atom frozen, theirs and the slab's, as single points on the r²SCAN structure. The slab and the free atoms are each neutral, and each the lowest that a few starting spins led to. The other methods start from r²SCAN's electronic states, and only rVV10 has long-range dispersion. Nothing relaxes, so it's more than a desorption energy.", "eV": {"r²SCAN": 11.09, "r²SCAN+rVV10": 11.48, "PBEsol": 11.23, "RPBE": 9.42, "HSE06": 10.67}, "the_methods": "agree that it costs energy", "spread_eV": 2.06, "spread_%_of_r²SCAN's": 18.6, "moments_in_r²SCAN_μB": {"free Si(CH₃)₂": 0, "the slab that is left": 0.0}}, "trials_in_r²SCAN": [{"kick_eV": 15.0, "outcome": "the Si turned back", "after_fs": 190, "steps_calculated": 142, "highest_rise_of_the_group's_centre_Å": 4.56, "gained_by_changes_of_spin_state_eV": 0.03, "drift_of_the_total_energy_%_of_the_kick": 0.4}, {"kick_eV": 15.83, "outcome": "SiO(CH₃)₂ leaves", "after_fs": 235, "steps_calculated": 169, "highest_rise_of_the_group's_centre_Å": 6.02, "kinetic_energy_along_the_normal_eV": 0.63, "binding_that_remains_eV": 0.16, "spare_eV": 0.32, "gained_by_changes_of_spin_state_eV": 0.04, "drift_of_the_total_energy_%_of_the_kick": 2.3}], "the_slowest_flight_that_left": {"about": "In r²SCAN, after the kick of 15.83 eV. The rise, the kinetic energy and the pull are along the normal, for the centre of mass of the kicked atoms with any ligands that hung on them, less any that have broken away. Their moment is that within the PAW spheres, which hold only part of it.", "columns": ["fs", "rise_Å", "kinetic_energy_eV", "the_cell's_potential_energy_eV", "pull_back_eV_per_Å", "moment_μB"], "rows": [[7.45, 0.53, 13.73, 1.96, 5.59, 0.0], [15.94, 1.06, 10.57, 4.49, 5.94, 0.0], [24.02, 1.51, 8.06, 5.93, 5.07, 0.0], [35.1, 2.04, 6.12, 6.97, 1.73, 0.0], [46.32, 2.54, 5.61, 7.63, 1.77, 0.0], [57.96, 3.01, 4.24, 8.4, 3.34, 0.0], [72.18, 3.5, 3.25, 8.78, 0.72, 0.0], [89.35, 4.02, 1.97, 9.22, 4.14, 0.1], [116.35, 4.52, 0.85, 10.09, -0.18, 0.0], [150.71, 5.01, 0.54, 10.62, 1.2, 0.0], [189.79, 5.51, 0.39, 9.89, -0.21, 0.0], [233.27, 6.0, 0.36, 10.61, 0.44, 0.0]], "hardest_pull_eV_per_Å": 5.97, "at_a_rise_of_Å": 0.99, "as_SiO(CH₃)₂_comes_clear": {"angle_from_the_normal_deg": 58, "kinetic_energy_of_its_sideways_motion_eV": 1.56, "kinetic_energy_of_its_rotation_and_vibration_eV": 0.83, "kinetic_energy_of_the_slab_eV": 2.48, "largest_move_of_an_atom_of_the_slab_Å": 3.48}}, "tests_of_the_method": {"The frozen removal energy in r²SCAN on a shifted 2×2 mesh": {"eV": 11.1, "difference_eV": 0.0, "difference_%": 0.0}}, "structure": {"about": "In Å, with atoms counted from 0.", "cell": [[12.048, 0.0, 0.0], [-0.184, 12.041, 0.0], [0.0, 0.0, 25.3]], "symbols": ["O", "Si", "Si", "Si", "O", "Si", "O", "O", "O", "O", "O", "O", "O", "O", "O", "O", "Si", "Si", "Si", "Si", "Si", "Si", "O", "Si", "O", "O", "O", "O", "O", "O", "O", "O", "O", "Si", "O", "O", "Si", "O", "O", "O", "Si", "O", "Si", "O", "Si", "Si", "Si", "Si", "O", "O", "O", "Si", "O", "O", "O", "O", "Si", "O", "O", "O", "O", "Si", "O", "O", "O", "O", "Si", "O", "Si", "O", "Si", "Si", "O", "Si", "Si", "O", "O", "O", "Si", "O", "H", "H", "O", "O", "H", "H", "H", "H", "O", "C", "H", "H", "H", "C", "H", "H", "H", "C", "H", "H", "H", "C", "H", "H", "H", "C", "H", "H", "H", "C", "H", "H", "H"], "positions": [[8.161, 3.645, 3.092], [6.606, 3.958, 3.436], [6.571, 8.685, 3.449], [0.771, 0.764, 3.654], [7.192, 10.182, 3.744], [9.444, 3.98, 4.027], [5.076, 8.57, 4.086], [7.549, 7.546, 4.092], [5.941, 2.668, 4.148], [2.237, 0.405, 4.21], [6.488, 5.182, 4.481], [9.145, 0.083, 4.704], [11.695, 0.874, 4.784], [9.067, 5.368, 4.81], [3.884, 10.753, 4.875], [9.703, 2.679, 4.951], [7.654, 6.183, 4.968], [7.948, 10.878, 5.0], [10.2, 1.178, 5.301], [4.285, 9.267, 5.312], [2.985, 4.307, 5.334], [3.326, 0.06, 5.346], [8.806, 9.659, 5.647], [5.352, 2.524, 5.668], [4.459, 1.175, 5.653], [2.943, 5.9, 5.483], [2.968, 8.441, 5.835], [4.364, 3.757, 5.976], [1.782, 3.62, 6.184], [6.863, 11.426, 6.101], [7.343, 6.438, 6.534], [5.329, 9.28, 6.562], [2.308, 11.819, 6.685], [2.827, 7.035, 6.598], [6.5, 2.623, 6.825], [10.34, 1.099, 6.904], [9.226, 9.482, 7.204], [4.132, 7.031, 7.58], [10.7, 10.05, 7.459], [11.707, 3.284, 7.605], [1.28, 3.341, 7.701], [9.045, 7.969, 7.709], [7.1, 11.454, 7.717], [9.01, 3.144, 7.839], [4.982, 8.391, 7.918], [7.712, 7.077, 7.971], [10.439, 2.342, 7.945], [7.56, 2.412, 8.038], [1.404, 6.83, 7.358], [7.91, 0.844, 8.063], [8.199, 10.351, 8.087], [2.033, 0.313, 8.139], [1.964, 1.948, 8.228], [0.354, 11.837, 8.39], [6.421, 7.94, 8.509], [1.658, 4.604, 8.688], [11.447, 10.609, 8.778], [5.896, 11.218, 8.771], [3.989, 9.243, 8.867], [8.076, 6.006, 9.103], [2.819, 11.657, 9.24], [1.167, 6.163, 8.828], [7.042, 2.725, 9.553], [0.293, 9.349, 9.25], [10.741, 1.779, 9.417], [10.403, 11.214, 9.882], [3.396, 10.305, 9.945], [11.726, 6.203, 9.486], [6.007, 11.186, 10.435], [9.741, 6.952, 11.052], [10.32, 0.673, 10.526], [8.569, 5.85, 10.662], [2.268, 9.594, 10.873], [7.342, 1.822, 10.919], [1.16, 8.551, 10.361], [4.574, 10.653, 10.967], [6.221, 0.666, 10.965], [8.762, 1.001, 10.868], [11.334, 6.639, 11.052], [0.085, 8.024, 11.444], [5.891, 4.253, 2.189], [6.495, 8.504, 2.0], [0.771, 2.226, 2.933], [0.269, 11.59, 2.618], [10.634, 4.226, 3.212], [2.94, 4.14, 3.884], [1.397, 2.37, 2.221], [11.44, 11.547, 2.236], [1.954, 7.212, 9.815], [11.967, 5.389, 12.263], [-0.045, 4.374, 11.869], [0.936, 5.682, 12.538], [11.373, 5.381, 13.182], [7.112, 2.759, 12.484], [7.806, 3.57, 12.677], [6.095, 3.159, 12.521], [7.2, 2.033, 13.3], [9.47, 4.246, 10.784], [10.389, 4.324, 10.201], [9.733, 3.959, 11.801], [8.912, 3.454, 10.316], [7.325, 10.084, 11.072], [7.118, 9.069, 10.727], [8.328, 10.341, 10.739], [7.3, 10.083, 12.166], [11.342, 0.832, 12.043], [11.212, 1.809, 12.516], [11.072, 0.064, 12.773], [0.356, 0.707, 11.811], [7.102, 6.118, 11.751], [6.293, 5.435, 11.479], [7.333, 5.976, 12.81], [6.725, 7.136, 11.629]], "held_atoms": [0, 1, 2, 3, 4, 5, 6, 7, 8, 9, 10, 11, 12, 13, 14, 15, 16, 17, 18, 19, 21, 22, 26, 29, 31, 32, 80, 81, 82, 83, 84, 85, 86, 87], "kicked_atoms": [71, 97, 98, 99, 100, 109, 110, 111, 112], "direction_of_the_kick": [0, 0, 1], "moves_of_over_0.2_Å_by_the_end_of_the_trial_at_15.83_eV": {"O 25": [-0.35, -0.1, 0.18], "O 28": [-0.04, -0.39, -0.3], "Si 36": [-0.28, -0.25, 0.13], "O 38": [-0.26, -0.38, 0.37], "O 39": [-0.11, 0.23, -0.11], "Si 40": [-0.15, -0.16, -0.31], "O 41": [-0.24, -0.22, 0.16], "Si 45": [-0.17, -0.44, 0.21], "Si 46": [-0.07, 0.17, -0.07], "O 48": [-0.02, 0.25, 0.12], "O 50": [-0.22, -0.08, 0.03], "Si 51": [-0.16, -0.23, -0.02], "O 52": [-0.55, -0.25, -0.14], "O 53": [0.16, -0.76, 0.05], "O 55": [0.17, -0.03, -0.56], "Si 56": [-0.22, -0.26, 0.27], "O 57": [0.01, 0.34, 0.15], "O 58": [0.19, -0.02, 0.13], "O 59": [-0.55, -0.52, 0.11], "Si 61": [0.26, -0.13, -0.16], "O 63": [-0.45, -0.11, 0.84], "O 67": [0.48, -0.44, 0.24], "Si 68": [-0.05, 0.33, 0.16], "O 69": [2.08, -0.9, 4.71], "Si 70": [-0.16, 0.15, -0.09], "Si 71": [3.55, 1.35, 6.1], "Si 73": [-0.1, 0.26, 0.03], "Si 74": [0.06, 0.02, 0.23], "O 75": [-0.06, 0.24, 0.07], "O 76": [-0.09, 0.28, 0.31], "O 77": [-0.14, 0.18, -0.09], "Si 78": [1.71, -0.53, 0.08], "O 79": [0.72, -0.45, 0.42], "O 88": [0.16, -0.22, 0.17], "C 89": [1.77, -0.57, -0.03], "H 90": [1.16, 0.33, 1.29], "H 91": [0.73, -1.8, -0.87], "H 92": [3.4, -0.33, -0.67], "C 93": [0.22, 0.49, -0.13], "H 94": [0.28, 0.45, -0.5], "H 95": [0.29, 0.63, -0.08], "H 96": [0.34, 0.71, 0.0], "C 97": [1.35, 3.17, 7.26], "H 98": [0.69, 4.02, 8.36], "H 99": [0.11, 3.62, 5.77], "H 100": [1.77, 3.15, 8.43], "C 101": [-0.2, 0.3, 0.38], "H 102": [-0.14, 0.31, 0.3], "H 103": [-0.14, 0.27, 0.65], "H 104": [-0.48, 0.27, 0.33], "C 105": [-0.17, 0.32, -0.13], "H 106": [-0.31, 0.34, -0.25], "H 107": [-0.04, 0.39, -0.04], "H 108": [-0.17, 0.46, -0.17], "C 109": [6.15, 2.52, 4.65], "H 110": [7.81, 3.28, 5.61], "H 111": [6.3, 2.6, 2.57], "H 112": [6.0, 2.45, 4.95]}}, "run_times": ["r²SCAN relaxation in VASP (113 atoms): 681 s on 32 vCPUs (AMD EPYC).", "single point in VASP (r²SCAN), 5 runs (103 to 113 atoms): 67 to 927 s each on 32 vCPUs (AMD EPYC).", "single points of a free atom or molecule in VASP, in several spin states (r²SCAN), 2 runs (9 to 10 atoms): 76 to 86 s each on 16 vCPUs (AMD EPYC).", "a leg of a r²SCAN trajectory in VASP, 11 runs (113 atoms): 1,298 to 4,683 s each on 32 vCPUs (AMD EPYC, Intel Xeon).", "single points in VASP (r²SCAN, r²SCAN+rVV10, PBEsol, RPBE), 2 runs (104 to 113 atoms): 152 to 1,366 s each on 32 vCPUs (AMD EPYC, Intel Xeon).", "single points of a free atom or molecule in VASP, in several spin states (r²SCAN, r²SCAN+rVV10, PBEsol, RPBE) (9 atoms): 110 s on 16 vCPUs (Intel Xeon).", "r²SCAN single point in VASP, with Bader's charges by critic2 (113 atoms): 157 s on 32 vCPUs (AMD EPYC).", "single points in VASP (r²SCAN, HSE06), 2 runs (104 to 113 atoms): 304 to 745 s each on 32 vCPUs (AMD EPYC, Intel Xeon).", "single points of a free atom or molecule in VASP, in several spin states (r²SCAN, HSE06) (9 atoms): 120 s on 16 vCPUs (AMD EPYC)."]}